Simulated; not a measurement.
{"formula": "Ce2(CN2)NBr", "space_group": "Cmmm", "property": "relaxed structure and formation energy", "method": {"name": "r²SCAN", "program": "dft", "known_error": "On compounds other than oxides and halides in our tests, it missed measured formation enthalpies by 0.06 eV per atom and volumes by 1.6% on average. Its competing phases and elements may have used any of our builds. Put on one zero, their energies agreed within 0.13 meV per atom in nine of ten, but about one magnetic run in fifty ended in another state."}, "notes": ["A learned potential took the relaxation's first steps, and DFT finished it. No distortion of lower symmetry was looked for, except any that an order of spins or orbitals brings, so the crystal may be unstable against one.", "The hull is built from a list of measured and predicted phases of these elements, in the same method. Most of those were relaxed by a learned potential and then loosely by DFT, which in a few left the potential's cell as it was.", "A label such as Ce1 counts that element's sites, in the structure's order.", "Our list of phases has no other structure of this formula, so none was compared.", "r²SCAN leaves the 4f electron of trivalent Ce at the Fermi level, which can make an insulator a metal. A partly filled 4f shell has several states in r²SCAN, and a calculation can end in one that is up to 0.1 eV per atom above the lowest.", "Beside the open 4f shell of trivalent Ce, Eu or Yb, the gap in r²SCAN usually opens at the 4f levels, and was 4 to 8 times too narrow in our tests on five oxides.", "r²SCAN can choose the wrong magnetic order, or give one to a crystal that really has none.", "The moment on Ce is the spin alone, without the orbital moment, which opposes the spin and is usually larger."], "caution": "Some of these results are doubtful; see the notes after them.", "values": {"formation_energy_eV_per_atom": -1.473, "energy_above_hull_meV_per_atom": 0, "cohesive_energy_eV_per_atom": 5.94, "band_gap_eV": 0.2, "gap_is_direct": true, "least_direct_gap_eV": 0.2, "density_g_per_cm3": 5.44, "volume_Å3_per_atom": 18.05, "magnetic_order": "ferromagnetic", "kind_of_order_is_decided_in_this_method": false, "net_moment_μB_per_formula_unit": 2.0, "dimensions_of_bonding": 3, "is_polar": false, "nearest_neighbours_Å": {"C–N": 1.23, "Ce–N": 2.32, "Ce–Br": 3.24}, "neighbours": {"Ce1": "4 N (2 at 2.32 and 2 at 2.62 Å, the nearest two 115° apart) and 4 Br at 3.32 Å [CeN₄Br₄ square antiprism]", "Ce2": "6 N (2 at 2.33 and 4 at 2.63 Å, the nearest two 78° apart) and 1 Br at 3.24 Å", "C": "2 N at 1.23 Å (180° apart)", "N1": "4 Ce (2 at 2.32 and 2 at 2.33 Å)", "N2": "1 C at 1.23 Å and 3 Ce (1 at 2.62 and 2 at 2.63 Å)", "Br": "5 Ce (1 at 3.24 and 4 at 3.32 Å)"}, "shortest_distances_of_other_pairs_Å": {"Ce–C": 3.4, "Ce–Ce": 3.62}, "lowest_mixture_of_other_formulas": [{"formula": "Ce2(CN2)N2", "space_group": "P-3m1", "share_of_atoms": 0.5, "formation_energy_eV_per_atom": -1.243, "structure_is_from": "our own calculations"}, {"formula": "CeNBr", "space_group": "P4/nmm", "share_of_atoms": 0.429, "formation_energy_eV_per_atom": -1.966, "structure_is_by_analogy": true}, {"formula": "C", "share_of_atoms": 0.071}], "energy_above_that_mixture_meV_per_atom": -9}, "structure": {"cell": {"a": 9.537, "b": 13.534, "c": 3.915}, "sites": [["Ce", "4g", 0.2158, 0, 0], ["Ce", "4j", 0, 0.3661, 0.5], ["C", "4e", 0.25, 0.25, 0], ["N", "4h", 0.346, 0, 0.5], ["N", "8p", 0.1736, 0.323, 0], ["Br", "4j", 0, 0.1266, 0.5]], "relaxed_in": "r²SCAN", "before_relaxation": {"source": "a guess, made by putting other elements into a structure that a learned potential had relaxed, and scaling its cell", "space_group": "Cmmm", "cell": {"a": 9.694, "b": 13.498, "c": 3.959}, "sites": [["Ce", "4g", 0.2183, 0, 0], ["Ce", "4j", 0, 0.3637, 0.5], ["C", "4e", 0.25, 0.25, 0], ["N", "4h", 0.3474, 0, 0.5], ["N", "8p", 0.1727, 0.322, 0], ["Br", "4j", 0, 0.1249, 0.5]]}}, "notes_on_the_results": {"notes": ["Through its 4 N and 4 Br, Ce1 shares faces with 3 Ce, edges with 6 Ce, and corners with 4 Ce. Through its 6 N and 1 Br, Ce2 shares edges with 7 Ce, and corners with 4 Ce. That count leaves out C.", "The formation energy is relative to fcc Ce, graphite, N₂ molecules and solid Br₂.", "The magnetic order is undecided, since an order that lay near or below parallel spins in rougher runs has no final run on this structure.", "A distortion to a lower symmetry shifts atoms by up to 0.03 Å, which is averaged out in the structure that is given. Before that averaging, Ce1 has 4 N at 2.30 to 2.62 Å.", "The band gap is direct, at the zone-boundary point k = (0, 1, 0). Both edges of the gap belong to the majority spin. Here k is in the reciprocal axes of the conventional cell."]}, "run_times": {"relaxation_and_ground_state": ["The learned potential PET-MAD, first guess at the structure, which DFT may not use (14 atoms): 23 s on 4 vCPUs (Intel Xeon).", "r²SCAN single point (14 atoms, 40 k-points, spin-polarised): 84 s on 4 vCPUs (Intel Xeon).", "r²SCAN single point, 26 runs (spin-polarised): from 60 s (14 atoms, 144 k-points, light settings) to 26 min (28 atoms, 96 k-points) on 16 vCPUs, summing to 95 min.", "r²SCAN relaxation (14 atoms, 150 k-points, spin-polarised, 8 steps): 4.0 min on 16 vCPUs (Intel Xeon).", "r²SCAN relaxation (28 atoms, 48 k-points, spin-polarised, 8 steps): 12 min on 32 vCPUs (Intel Xeon).", "r²SCAN single point (14 atoms, 144 k-points, light settings): 8 s on 4 vCPUs (Intel Xeon).", "r²SCAN single point, 8 runs (spin-polarised): from 49 s to 1.8 min (both of those: 28 atoms, 90 k-points, light settings) on 16 vCPUs (Intel Xeon), summing to 9.3 min.", "r²SCAN relaxation, 6 runs (28 atoms, spin-polarised): from 2.4 min (48 k-points, 5 steps) to 4.2 min (96 k-points, 5 steps) on 16 vCPUs (Intel Xeon), summing to 18 min.", "r²SCAN relaxation, with its SCF unconverged (28 atoms, 48 k-points, spin-polarised): 4.2 min on 16 vCPUs (Intel Xeon).", "r²SCAN single point with band energies, 3 runs (14 atoms, 160 k-points, spin-polarised): from 35 s (bands at 15 k-points) to 89 s (bands at 295 k-points) on 16 vCPUs (Intel Xeon), summing to 2.8 min.", "Together these used 42 vCPU-hours."]}}